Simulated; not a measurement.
{"formula": "TiO2", "space_group": "Pnma", "property": "effective masses", "method": {"name": "r²SCAN without spin–orbit coupling or phonons, as the bare bands' conductivity masses, averaged over each edge's carriers at 300 K", "program": "The DFT code and BoltzTraP2 26.3.1"}, "notes": ["A carrier's mass is the harmonic mean over directions.", "The distance to the next band is the least at one k-point, among the states within 0.1 eV of the edge.", "Coordinates of k are in the reciprocal axes of the conventional cell.", "The remaining notes are on the crystal's structure and ground state.", "A crystal with this formula and space group has been made, but this one began from another, predicted structure, and needn't have the same arrangement of atoms.", "In a wide-gap oxide of Ti, V, Nb, Ta, Mo or W, the gap in r²SCAN is typically 0 to 15% below the measured edge of absorption, by our tests."], "caution": "Some of these results are doubtful; see the notes after them.", "values": {"electron_mass_mₑ": 4.2, "electron_masses_by_direction_mₑ": {"along b": 2.0, "along c": 6.5, "along a": 21}, "electron_density_of_states_mass_mₑ": 6.2, "effective_density_of_conduction_states_at_300_K_per_cm3": 3.8e+20, "conduction_bottom_at": "Γ", "distance_to_the_next_conduction_band_eV": 0.0, "hole_mass_mₑ": 3.6, "hole_masses_by_direction_mₑ": {"along c": 2.2, "along b": 4.6, "along a": 5.9}, "hole_density_of_states_mass_mₑ": 8.1, "effective_density_of_valence_states_at_300_K_per_cm3": 5.7e+20, "valence_top_at": "near k = (0.33, 0.1, 0)", "distance_to_the_next_valence_band_eV": 0.0}, "measured": ["Measured on TiO2 (anatase, I41/amd): electron mass 1 m_e (smallest effective mass, slightly oxygen-deficient).", "Measured on TiO2 (anatase, I41/amd): electron mass 1 m_e (single crystal).", "Measured on TiO2 (anatase, I41/amd): electron mass 1 m_e (approximate).", "Measured on TiO2 (anatase, I41/amd): hole mass 0.8 m_e (298 K).", "Measured on TiO2 (anatase, I41/amd): hole mass 0.8 m_e."], "structure": {"cell": {"a": 9.693, "b": 3, "c": 9.441}, "sites": [["Ti", "4c", -0.0227, 0.25, 0.1516], ["Ti", "4c", 0.2966, 0.25, 0.8976], ["O", "4c", 0.1036, 0.25, 0.9753], ["O", "4c", 0.1414, 0.25, 0.4873], ["O", "4c", 0.3063, 0.25, 0.2774], ["O", "4c", 0.4365, 0.25, 0.7428]], "relaxed_in": "r²SCAN", "starting_structure": "a calculated one from the Materials Project"}, "ground_state": {"method": "r²SCAN", "program": "dft", "energy_above_hull_meV_per_atom": 88, "magnetic_order": "none"}, "notes_on_the_results": {"notes": ["The remaining notes are on the crystal's structure and ground state.", "The crystal's relaxation moved far from the starting structure.", "The crystal lies 88 meV per atom above another structure of this formula, a measured one (COD 7206075) in space group I4_1/amd."], "on_the_method": {"known_error": "We have no test on bands as narrow as its electrons' and holes', whose masses depend strongly on the functional, and whose real carriers often hop as small polarons."}}, "run_times": {"this_property": ["r²SCAN single point with band energies, 5 runs (24 atoms, 32 k-points): from 10 s (bands at 44 k-points) to 39 s (bands at 320 k-points) on 16 vCPUs (Intel Xeon), summing to 2.1 min.", "r²SCAN single point with band energies (24 atoms, 32 k-points, bands at 1 k-point): 14 s on 4 vCPUs (Intel Xeon).", "BoltzTraP2, band interpolation and Boltzmann transport (24 atoms, 13 bands, 471 irreducible k-points): 7 s on 4 vCPUs (Intel Xeon).", "Together these used 35 vCPU-minutes."]}}